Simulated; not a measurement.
{"formula": "Cu2InGaO4", "space_group": "P-3m1", "property": "point defect", "of": {"defect": "interstitial H"}, "method": {"name": "HSE06 supercell at one k-point, with the atoms held where r²SCAN left them after a search in PBEsol, and corrected for its size", "program": "VASP 6.6.1, with our DFT code for the band gap and the permittivities, and pydefect 0.10.1 for the correction", "known_error": "Hydrogen's levels were 0.09 eV from measured ones on average in eight semiconductors."}, "notes": ["Charges from +1 to −1 were calculated, in a supercell of 96 atoms whose images lie 10.9 Å apart. There, at one mean-value k-point, away from Γ, VASP relaxed 14 defect structures with PBEsol, and then, with r²SCAN, the best at each charge that the defect held. A relaxation stops, often at its first step in the second functional, once it is predicted to gain under 4 meV more in the first or 8 meV in the second, and that gain is counted. One that runs out of steps may have up to 50 meV left. The size correction (after Kumagai and Oba) uses a static permittivity of 6.7 to 11.0 by axis.", "Only its likeliest places were calculated, so a lower one may have been missed. Only the nearest neighbours are listed, so longer bonds may be left out.", "The remaining notes are on the crystal's structure and ground state.", "r²SCAN binds monovalent Cu in oxides too weakly against divalent Cu and the metal, by about 0.1 eV for each Cu atom in our test against measurement. So it makes Cu₂O unstable against CuO and Cu, though the real one is stable.", "r²SCAN puts Cu's and Ag's filled d levels too high, so such a compound's gap is typically 0.8 to 1.5 eV too narrow, and can close."], "caution": "Some of these results are doubtful; see the notes after them.", "values": {"host_band_gap_eV": 1.86, "stable_charges": null, "transition_levels": [{"charges": "+1/-1", "above_valence_band_eV": null, "below_conduction_band_eV": null}]}, "structure": {"cell": {"a": 3.132, "c": 11.548}, "sites": [["Cu", "2d", "1/3", "2/3", 0.2584], ["In", "1a", 0, 0, 0], ["Ga", "1b", 0, 0, 0.5], ["O", "2d", "1/3", "2/3", 0.0992], ["O", "2d", "1/3", "2/3", 0.4177]], "relaxed_in": "r²SCAN", "starting_structure": "a calculated one from the Open Quantum Materials Database"}, "ground_state": {"method": "r²SCAN", "program": "our DFT code", "energy_above_hull_meV_per_atom": 66, "magnetic_order": "none"}, "notes_on_the_results": {"notes": ["VASP then ran HSE06 on two of the defect's structures and on the perfect cell, with the atoms held. Those are the states that were stable in r²SCAN or might become so, and the hybrid hasn't tested any other charge. The valence-band top is the perfect cell's highest level, moved by r²SCAN's step from its k-point to the true top, and the gap of 1.9 eV is HSE06's by our DFT code.", "As the Fermi level rises through the gap, the defect's charge seems to go from +1 to −1. (+1/−1) isn't settled: at a charge of 0, the search for a trapped electron found only one that has at most a quarter of its orbital on any one atom, and whose depth this method can't give. Such a carrier can still be a small polaron that one atom shares with its neighbours. By r²SCAN or r²SCAN+rVV10, with the self-interaction taken out, most that we examined had over two thirds of their orbital on seven atoms. Whatever that state's energy, the charges +1 and −1 cross 1.47 eV above the valence-band top and 0.40 eV below the conduction-band bottom, so the donor level is at least that deep. The charge of −1 may not be stable at all, since the state at a charge of 0 may lie lower.", "Counting from the valence-band top, the study from r²SCAN's energies, in the same gap, has (+1/−1) unsettled at 1.59 eV. Not all of that study's levels are settled.", "At a charge of +1, it has 3 Cu at 1.71 Å. At a charge of −1, it has 3 Cu at 1.71 Å."]}, "run_times": {"this_property": ["Our DFT code, r²SCAN single point (8 atoms, 144 k-points): 7 s on 4 vCPUs (Intel Xeon Platinum 8488C).", "Our DFT code, HSE06 single point with band energies (8 atoms, 225 k-points, bands at 3 k-points): 48 s on 16 vCPUs (AMD EPYC).", "Our DFT code, r²SCAN single point with band energies (8 atoms, 225 k-points, bands at 4 k-points): 7 s on 4 vCPUs (AMD EPYC).", "Our DFT code, r²SCAN DFPT Γ-point phonons, permittivity and Born charges with their ground state (8 atoms, 225 k-points, further k-points of its own for the field's response): 33 s on 16 vCPUs (AMD EPYC).", "pydefect, finite-size charge corrections, 21 runs: 2 to 4 s each on 4 vCPUs, summing to 49 s.", "Its runs, timed or not, include those on the perfect crystal, and the semilocal search for the defect's structures."]}}